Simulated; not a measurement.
{"formula": "Ca2MnN3", "space_group": "P-1", "property": "lattice thermal conductivity", "of": {"temperature_K": 600}, "method": {"name": "the phonons' Boltzmann equation with three-phonon, four-phonon and isotope scattering but none by spins, and wave-like tunnelling between branches, on forces from r²SCAN", "program": "The DFT code, phono3py 4.13 and FourPhonon 1.3, with our own scripts for the force constants", "known_error": "In our test of r²SCAN near 300 K on 7 crystals with such strongly damped phonons, it was typically a factor of 1.4 from the measured value, and mostly too low. None of those was a metal or a magnet, or held hydrogen."}, "notes": ["The crystal is taken as perfectly ordered, and any mixing of its elements on one kind of site, as in a solid solution, would usually lower the conductivity, and greatly if their masses differ widely.", "The conductivity is a mean over directions, for the perfect lattice as it is at 0 K, whether or not that survives to this temperature.", "The force constants were fitted to the forces in 142 randomly displaced supercells, with Born charges found by perturbation theory with PBEsol+U, on the crystal as relaxed in that, with a U of 3.9 eV on Mn.", "The forces are those of the antiferromagnetic state that was calculated, at 0 K. Heat that the spins carry is left out, and so is their scattering of phonons. That scattering would lower the lattice's part, above all where the spins are disordered. In our test at 300 K, MnF₂, MnO and MnTe, and NiO and Fe₂O₃ with a U, came out at 0.7 to 1.4 times their measured conductivities, but Cr₂O₃ at 3.4 times.", "The strongest bonds set the cubic forces' share, which says little of a loosely held atom.", "The carriers' medians are weighted by the heat that each mode carries, and that of the free path needn't be the product of the other two. These medians follow whichever modes still carry the heat, so more scattering can raise them.", "Branches are counted from the lowest at each wavevector.", "The phonons' mesh has 729 wavevectors, and a listed mode's share of the heat is that of all its equivalent wavevectors together. The modes nearest Γ also stand for the longer waves that the mesh misses, so their shares, and those of the lowest frequencies, depend on the mesh. The four-phonon rates are sampled at random, so the lifetime and share of a mode that is scattered mostly that way can be far off.", "Tunnelling between branches is in the conductivity, and is left out of the shares of the heat and of the medians.", "An element's sites are numbered in the order in which the structure lists them.", "The heat capacity and the diffusivity too are the vibrations' alone.", "Wavevectors q are in the reciprocal axes of the conventional cell.", "The remaining notes are on the crystal's structure and ground state.", "r²SCAN can choose the wrong magnetic order, or give one to a crystal that really has none."], "caution": "Some of these results are doubtful; see the notes after them.", "structure": {"cell": {"a": 5.399, "b": 5.69, "c": 6.268, "alpha": 73.68, "beta": 69.56, "gamma": 64.33}, "sites": [["Ca", "2i", 0.0807, 0.1911, 0.1616], ["Ca", "2i", 0.3454, 0.554, 0.2971], ["Mn", "2i", 0.3545, 0.0614, 0.6845], ["N", "2i", 0.1289, 0.3746, 0.7416], ["N", "2i", 0.304, 0.916, 0.4829], ["N", "2i", 0.3795, 0.8301, 0.9244]], "relaxed_in": "r²SCAN", "starting_structure": "a guess, made by putting other elements into another crystal's structure, and relaxing or resizing it with learned potentials"}, "values": {"conductivity_W_per_m_K": 2.4, "conductivity_by_axis_W_per_m_K": {"a": 1.6, "b": 2.5, "c": 2.6}, "principal_conductivities_W_per_m_K": [1.6, 2.6, 2.9], "isotopically_pure_conductivity_W_per_m_K": 2.4, "conductivity_in_100_nm_grains_W_per_m_K": 2.1, "conductivity_by_axis_within_one_100_nm_grain_W_per_m_K": {"a": 1.4, "b": 2.3, "c": 2.4}, "frequency_below_which_heat_is_carried_in_100_nm_grains_cm-1": {"50%": 96, "90%": 326}, "percent_of_heat_by_the_lowest_three_branches_in_100_nm_grains": 64, "lattice_thermal_diffusivity_mm2_per_s": 0.82, "isochoric_heat_capacity_MJ_per_m3_K": 2.86, "heat_carriers": {"median_free_path_nm": 7.2, "median_speed_km_per_s": 3.6, "median_lifetime_ps": 1.8, "percent_of_heat_capacity_that_carries_half_the_heat": 0.88}, "frequency_below_which_heat_is_carried_cm-1": {"50%": 87, "90%": 290}, "percent_of_heat_by_frequency_cm-1": {"0 to 100": 58, "100 to 200": 23, "200 to 300": 9, "300 to 400": 3, "400 to 500": 1, "500 to 600": 0, "600 to 700": 0, "700 to 800": 4, "over 800": 2}, "percent_of_heat_by_branch": {"1": 16, "2": 28, "3": 24, "4": 4, "5": 2, "6": 1, "7 to 36": 24}, "modes_that_carry_the_most_heat": [{"branch": 3, "at": "q = (0, 1/9, 0)", "equivalent_wavevectors": 2, "frequency_cm-1": 57, "speed_km_per_s": 7.7, "lifetime_ps": 6.5, "percent_of_heat": 2.8}, {"branch": 3, "at": "q = (0, 0, 1/9)", "equivalent_wavevectors": 2, "frequency_cm-1": 49, "speed_km_per_s": 7.6, "lifetime_ps": 6.3, "percent_of_heat": 2.3}, {"branch": 2, "at": "q = (0, 0, 1/9)", "equivalent_wavevectors": 2, "frequency_cm-1": 29, "speed_km_per_s": 4.5, "lifetime_ps": 15, "percent_of_heat": 1.9}, {"branch": 3, "at": "q = (1/9, 1/9, 0)", "equivalent_wavevectors": 2, "frequency_cm-1": 56, "speed_km_per_s": 6.7, "lifetime_ps": 5.8, "percent_of_heat": 1.9}, {"branch": 2, "at": "q = (0, 1/9, 1/9)", "equivalent_wavevectors": 2, "frequency_cm-1": 43, "speed_km_per_s": 4.7, "lifetime_ps": 10, "percent_of_heat": 1.5}, {"branch": 3, "at": "q = (1/9, 0, 1/9)", "equivalent_wavevectors": 2, "frequency_cm-1": 59, "speed_km_per_s": 6.6, "lifetime_ps": 4.8, "percent_of_heat": 1.5}, {"branch": 3, "at": "q = (0, 1/9, 1/9)", "equivalent_wavevectors": 2, "frequency_cm-1": 71, "speed_km_per_s": 7.7, "lifetime_ps": 3.8, "percent_of_heat": 1.5}, {"branch": 2, "at": "q = (1/9, 1/9, 1/9)", "equivalent_wavevectors": 2, "frequency_cm-1": 37, "speed_km_per_s": 4.3, "lifetime_ps": 9.9, "percent_of_heat": 1.4}], "heat_capacity_weighted_anharmonic_linewidth_percent_of_frequency": 4.8, "cubic_forces_at_classical_thermal_displacements_percent_of_harmonic": 21, "four_phonon_percent_of_heat_carrying_phonons_scattering": 18, "tunnelling_percent_of_conductivity": 25}, "ground_state": {"method": "r²SCAN", "program": "dft", "energy_above_hull_meV_per_atom": 0, "magnetic_order": "antiferromagnetic"}, "notes_on_the_results": {"notes": ["The direction of the lowest principal value lies 4° from a.", "The conductivity would be 19% higher without four-phonon scattering, and unchanged in the relaxation-time approximation.", "Our own correction for the longest sound waves, which phono3py's mesh samples poorly, gives 10% of the conductivity.", "The grains' walls are taken to scatter every phonon. The conductivity in grains includes 0.59 W/(m K) of tunnelling, which was calculated again with the walls' scattering added to the modes' widths. The values by axis within one grain include tunnelling.", "Tunnelling isn't calculated again for the mean values without four-phonon scattering and with one isotope of each element, but is held at 0.59 W/(m K).", "By the fitted force constants, the lowest optical mode at Γ is 123 cm⁻¹, with 64% of its kinetic energy on Ca (33% on Ca2 and 32% on Ca1) and 31% on N (14% on N2 and 11% on N1); and the lowest mode of the waves that double the cell, at q = (1/2, 0, 1/2), is 76 cm⁻¹, with 65% of its kinetic energy on Ca (60% on Ca2) and 32% on N (20% on N1). A mode can be low because its atoms are heavy, so these shares needn't show which atom is held most loosely.", "At 600 K its phonons are strongly damped. Heat then also shifts their frequencies, which is left out, and can change the value by a third or more.", "A separate calculation of its harmonic spectrum, by frozen waves, found no imaginary mode at its own wavevectors.", "The remaining notes are on the crystal's structure and ground state.", "Without a U, the gap in r²SCAN of a compound with moments on an open d shell can be several times too narrow."]}, "run_times": {"this_property": ["Drawing of randomly displaced supercells: 2 s on 4 vCPUs (AMD EPYC).", "r²SCAN single point, 146 runs (spin-polarised): from 9 s (36 atoms, 12 k-points) to 71 s (60 atoms, 3×3×3 k-mesh) on 16 vCPUs (AMD EPYC), summing to 50 min.", "PBEsol+U single point, 4 runs (12 atoms, spin-polarised): from 12 s (48 k-points, light settings) to 20 s (60 k-points) on 4 vCPUs (AMD EPYC), summing to 67 s.", "PBEsol+U single point, 2 runs (12 atoms, spin-polarised): 23 s (280 k-points) and 34 s (384 k-points) on 16 vCPUs (AMD EPYC).", "PBEsol+U search for the lowest filling of the orbitals, 2 runs (12 atoms, 18 k-points, spin-polarised, light settings): 9 to 13 s each on 4 vCPUs (AMD EPYC).", "PBEsol+U relaxation (12 atoms, 120 k-points, spin-polarised, 6 steps): 24 s on 16 vCPUs (AMD EPYC).", "PBEsol+U single point with band energies, 3 runs (12 atoms, 280 k-points, spin-polarised): from 25 s (bands at 45 k-points) to 40 s (bands at 395 k-points) on 16 vCPUs (AMD EPYC), summing to 93 s.", "PBEsol+U DFPT permittivity and Born charges with their ground state (12 atoms, 280 k-points, further k-points of its own for the field's response, spin-polarised): 3.1 min on 16 vCPUs (AMD EPYC).", "phono3py and FourPhonon, phonon Boltzmann transport with three-phonon scattering and randomly sampled four-phonon processes, after a fit of force constants to given forces (12 atoms, 729 three-phonon q-points): 7.3 min on 16 vCPUs (Intel Xeon).", "Together these used 17 vCPU-hours."]}}